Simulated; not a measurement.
{"material": "amorphous Sb₁₇Ge₇Te₇₆", "family": "selector and phase-change alloys", "design": {"base": "Te", "second": "Sb", "second_percent": 17, "third": "Ge", "third_percent": 7, "fourth": null, "fourth_percent": 0}, "nominal_atomic_percent": {"Ge": 7.0, "Sb": 17.0, "Te": 76.0}, "method": "One cell of this glass, which learned potentials quenched from the melt and DFT then relaxed. One cell's values scatter about the glass's. The melts were cooled under a load, which was chosen to bring six trial glasses near their measured densities. So fast a quench leaves more disorder than a real glass has, and the composition may really crystallise or unmix. VASP then calculated the cells in r²SCAN+rVV10 at one k-point, without spin. A cell counts as relaxed if no force is over 0.15 eV/Å. A learned potential proposes how the ions follow a strain or a field, and directions in which it slides are pinned. That can leave one cell's modulus a fifth too high. The moduli are Voigt's averages, an upper bound. Neighbours are counted within 0.4 Å of the sum of their covalent radii but not across four-membered rings, and their means are over the atoms. The mean bond length averages each kind of bond's median. The formation energy is from the elements' crystals and molecules, whose runs had their own cutoff and k-meshes, with no correction. The electrons' responses are plain r²SCAN's. The spectrum is of independent electrons on a finer mesh, with the empty bands raised by HSE06's shift. Tauc's line is fitted where α is 100,000 to 400,000 per cm. The index is at 1550 nm, from that spectrum alone. The index leaves out the defects' absorption, below the Tauc gap or under 0.25 eV in r²SCAN. A nearly gapless cell's index can be a fifth from the others'.", "check_against_measurements": {"summary": "Against measurements on chalcogenide films and glasses, this method's mean error, and its root-mean-square error in a change, were: density 3% low and 4% (32 cases, and 1 with no value); Young's modulus 14% low and 20% (32 cases); index 7% high and 11% (18 cases); dielectric constant κ 4% high and 24% (8 cases, and 2 with no value); Tauc gap 22% low and 29% (27 cases). Over amorphous materials of all sorts, they were 1% high and 2% for 50 bond lengths, and 1% high and 13% for 53 coordination numbers. Between like materials the Tauc gap did no better than predicting no change. There were too few cases to judge dielectric constant κ. No formation energy or thermal conductivity was compared.", "properties": {"density": {"bar": "met", "least_change_taken_as_resolved": "10%"}, "Young's modulus": {"bar": "missed, with an error in a change of 20%, against a bar of 13% and 44% for predicting no change", "least_change_taken_as_resolved": "22%"}, "refractive index": {"bar": "missed, with an error in a change of 11%, against a bar of 3.5% and 22% for predicting no change", "least_change_taken_as_resolved": "13%"}, "mean bond length": {"bar": "missed, with an error in a change of 2.7% among films, against a bar of 2% and 22% for predicting no change", "least_change_taken_as_resolved": "4%"}, "mean coordination number": {"bar": "missed, with an error in a change of 13% (15% among films), against a bar of 10% and 69% for predicting no change", "least_change_taken_as_resolved": "17%"}}, "failed": {"Tauc gap, between like materials": "an error in a change of 29%, against a bar of 9% and 24% for predicting no change"}}, "atoms_in_the_cell": {"Ge": 7, "Sb": 18, "Te": 78}, "density_g_per_cm3": 5.745, "youngs_modulus_gpa": 20.899, "mean_coordination": 2.583, "mean_bond_length_angstrom": 2.838, "formation_energy_ev_per_atom": 0.044, "bulk_modulus_gpa": 17.387, "shear_modulus_gpa": 8.04, "failures": [], "structure_from_the_learned_potential": {"cubic_cell_side_angstrom": 15.19, "positions_angstrom": {"Ge": [[12.055, 11.781, 1.295], [2.477, 14.195, 13.917], [8.721, 1.126, 14.02], [9.145, 12.724, 13.765], [4.733, 9.989, 8.137], [5.061, 6.704, 9.479], [14.572, 0.208, 0.489]], "Sb": [[8.147, 9.505, 9.978], [1.057, 11.82, 1.499], [9.188, 14.721, 10.319], [9.001, 1.342, 6.378], [2.964, 9.745, 4.407], [5.454, 6.269, 13.882], [8.932, 7.415, 1.333], [6.984, 4.683, 2.121], [13.966, 8.297, 11.727], [13.376, 4.338, 12.986], [2.338, 5.789, 1.467], [9.081, 13.047, 4.088], [4.964, 11.886, 0.48], [15.046, 4.446, 9.327], [5.635, 14.422, 12.232], [13.953, 9.068, 3.861], [2.146, 5.653, 12.378], [11.692, 0.646, 2.875]], "Te": [[12.855, 6.503, 3.124], [6.885, 3.339, 7.463], [13.813, 11.227, 9.576], [15.073, 4.155, 1.238], [3.271, 8.098, 13.421], [11.781, 7.548, 0.722], [6.532, 11.521, 2.995], [7.385, 0.289, 4.135], [13.646, 2.643, 4.186], [3.039, 4.357, 3.835], [3.087, 9.79, 1.374], [1.098, 0.643, 4.517], [5.478, 1.119, 8.317], [12.575, 1.761, 0.186], [10.312, 3.85, 4.789], [6.675, 10.035, 14.167], [9.063, 2.192, 2.454], [2.211, 9.721, 7.36], [3.149, 14.325, 1.254], [6.792, 3.599, 14.542], [10.748, 14.833, 12.94], [12.454, 1.898, 10.183], [0.867, 11.646, 4.318], [4.724, 12.535, 8.873], [10.87, 8.875, 9.731], [1.474, 0.599, 8.975], [3.401, 0.986, 12.539], [2.319, 3.045, 8.122], [9.923, 13.798, 1.485], [8.014, 7.52, 12.583], [7.913, 5.413, 5.014], [7.502, 14.446, 7.813], [11.383, 8.971, 13.015], [11.007, 9.514, 6.95], [13.194, 14.169, 9.83], [10.631, 4.403, 1.216], [3.659, 12.079, 12.948], [0.378, 2.981, 11.808], [8.511, 5.395, 10.858], [7.371, 1.566, 11.678], [10.999, 10.479, 3.62], [0.442, 10.196, 13.169], [13.226, 2.254, 6.96], [4.623, 9.035, 10.572], [14.911, 14.959, 6.882], [4.774, 12.47, 4.994], [7.601, 6.812, 8.586], [4.91, 6.887, 5.111], [6.431, 9.104, 6.254], [3.783, 15.123, 4.944], [11.558, 4.795, 7.308], [5.085, 2.751, 3.001], [8.697, 10.256, 0.893], [1.099, 11.435, 10.75], [3.332, 6.44, 7.482], [9.261, 7.901, 4.109], [9.562, 4.0, 13.869], [1.192, 7.48, 4.174], [13.836, 13.728, 2.431], [6.755, 14.342, 14.81], [14.789, 6.633, 13.91], [9.945, 2.509, 9.112], [1.203, 6.907, 9.917], [2.165, 12.562, 7.769], [10.94, 12.995, 8.653], [3.578, 4.063, 14.736], [8.508, 11.117, 7.482], [12.466, 5.69, 10.682], [11.183, 14.563, 5.523], [11.856, 11.635, 13.463], [13.787, 8.551, 7.295], [14.024, 5.936, 6.361], [4.819, 4.781, 11.195], [15.093, 14.024, 13.56], [1.41, 1.741, 1.203], [5.492, 7.093, 1.669], [7.949, 12.286, 11.3], [14.23, 9.741, 1.084]]}}, "structure_relaxed_by_dft": {"cubic_cell_side_angstrom": 15.407, "positions_angstrom": {"Ge": [[12.295, 12.013, 1.191], [2.556, 14.426, 14.144], [8.505, 0.987, 13.225], [9.823, 12.854, 13.658], [4.66, 10.149, 8.273], [5.223, 6.736, 9.678], [14.847, 0.17, 0.722]], "Sb": [[8.18, 9.169, 10.54], [1.076, 11.983, 1.595], [9.222, 14.954, 9.974], [9.254, 1.597, 6.408], [3.163, 10.052, 4.626], [5.484, 6.479, 13.995], [8.888, 7.574, 1.511], [7.005, 4.689, 2.087], [13.9, 8.087, 11.854], [13.391, 4.212, 13.271], [2.355, 6.056, 1.709], [9.384, 13.153, 3.522], [5.132, 12.081, 0.499], [15.237, 4.418, 9.56], [5.582, 14.363, 12.128], [14.329, 9.377, 4.074], [1.909, 5.837, 12.635], [11.925, 0.773, 2.929]], "Te": [[12.957, 6.847, 3.648], [7.06, 3.538, 7.458], [14.242, 11.257, 9.691], [0.046, 4.361, 1.536], [2.653, 8.448, 13.812], [11.838, 7.717, 1.231], [6.892, 11.623, 2.964], [7.899, 0.863, 3.723], [13.808, 2.575, 4.17], [3.236, 4.729, 4.134], [3.384, 10.09, 1.58], [1.225, 0.651, 4.55], [5.455, 1.331, 7.853], [12.778, 1.686, 0.39], [10.664, 4.167, 4.823], [6.677, 10.174, 14.321], [9.574, 2.565, 2.261], [2.11, 10.118, 7.506], [3.299, 14.66, 1.22], [6.034, 3.768, 14.771], [10.793, 15.206, 12.691], [12.806, 1.747, 10.086], [1.078, 11.945, 4.418], [4.964, 12.679, 8.817], [11.02, 9.122, 9.992], [1.355, 0.583, 9.211], [3.409, 0.796, 12.45], [2.234, 3.022, 8.347], [10.18, 14.006, 0.937], [8.192, 7.092, 13.221], [8.173, 5.567, 5.08], [7.561, 14.872, 7.376], [11.492, 9.164, 13.207], [11.188, 8.984, 7.128], [13.479, 14.06, 9.987], [11.255, 5.189, 0.219], [3.644, 12.175, 13.32], [0.431, 3.114, 12.015], [8.633, 4.862, 11.627], [7.068, 1.318, 11.045], [11.24, 10.985, 3.606], [0.434, 10.157, 13.43], [13.537, 2.187, 7.013], [4.797, 9.12, 10.679], [15.213, 15.182, 6.938], [5.115, 12.671, 5.008], [7.797, 6.703, 9.067], [5.014, 6.903, 5.33], [6.412, 9.454, 6.43], [3.905, 15.25, 5.092], [11.85, 4.816, 7.386], [5.285, 2.886, 3.476], [8.82, 10.317, 0.712], [1.22, 11.622, 11.065], [3.469, 6.567, 7.696], [8.964, 8.155, 4.265], [9.225, 3.376, 14.059], [1.273, 7.765, 4.452], [14.048, 13.817, 2.542], [6.862, 14.929, 14.652], [14.746, 6.561, 14.151], [10.219, 2.428, 9.33], [1.125, 6.952, 10.062], [2.153, 12.87, 8.207], [11.348, 13.142, 8.407], [3.206, 4.117, 15.12], [7.926, 11.219, 8.528], [12.446, 5.683, 11.038], [11.134, 14.535, 6.013], [12.308, 11.811, 13.379], [13.878, 8.665, 7.445], [14.292, 5.958, 6.532], [4.658, 4.916, 11.463], [15.358, 14.36, 13.893], [1.473, 1.713, 1.464], [5.595, 7.152, 1.694], [8.299, 12.387, 11.253], [14.64, 9.81, 1.261]]}}, "run_times": ["melt and quench on a learned NEP in LAMMPS, and an anneal on PET-MAD-S 1.6, 6 runs (97 to 103 atoms): 972 to 1,310 s each on 4 vCPUs (AMD EPYC).", "r²SCAN+rVV10 relaxation in VASP, 6 runs (97 to 103 atoms): 932 to 4,396 s each on 16 vCPUs (AMD EPYC, Intel Xeon).", "r²SCAN response to a field in VASP, with no result, 3 runs: 97 to 199 s each on 16 vCPUs (AMD EPYC).", "r²SCAN+rVV10 elastic constants in VASP, 6 runs (97 to 103 atoms): 957 to 2,336 s each on 16 vCPUs (AMD EPYC, Intel Xeon).", "HSE06 levels in VASP, 4 runs (97 to 103 atoms): 178 to 349 s each on 16 vCPUs (AMD EPYC, Intel Xeon).", "r²SCAN optical spectrum in VASP, 4 runs (97 to 103 atoms): 726 to 1,145 s each on 16 vCPUs (AMD EPYC).", "r²SCAN response to a field in VASP (103 atoms): 5,607 s on 16 vCPUs (AMD EPYC)."]}